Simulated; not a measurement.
{"formula": "Cu3Si", "space_group": "Cmmm", "property": "plasma frequency and Fermi velocity", "method": {"name": "r²SCAN", "program": "The DFT code and BoltzTraP2 26.3.1", "known_error": "In our tests on 28 metals, its plasma frequencies missed the measured ones by 13% in the median and were mostly too high, most of all in the magnets Fe and FeSn, at 1.7 and 2.6 times the measured."}, "notes": ["BoltzTraP2 interpolated the bands from 686 irreducible k-points. The sums over the Fermi surface are at 300 K, without spin–orbit coupling. The plasma frequency is Drude's, unscreened. All electrons are taken to have one mean free path λ, which isn't calculated. Correlations that make electrons heavier are left out."], "caution": "The crystal's structure or ground state is in some doubt; see the notes after the results.", "values": {"plasma_frequency_eV": 7.88, "rms_fermi_velocity_1e5_m_per_s": 10.1, "resistivity_times_mean_free_path_1e-16_ohm_m2": 8.35, "lowest_plasma_frequency_eV": 7.36, "highest_plasma_frequency_eV": 8.41, "resistivity_times_mean_free_path_along_best_axis_1e-16_ohm_m2": 7.48, "resistivity_times_mean_free_path_along_worst_axis_1e-16_ohm_m2": 9.61}, "structure": {"cell": {"a": 5.036, "b": 7.008, "c": 2.648}, "sites": [["Cu", "2a", 0, 0, 0], ["Cu", "4f", 0.25, 0.25, 0.5], ["Si", "2b", 0.5, 0, 0]], "relaxed_in": "r²SCAN", "starting_structure": "a calculated one from the Alexandria database"}, "ground_state": {"method": "r²SCAN", "program": "dft", "energy_above_hull_meV_per_atom": 92, "magnetic_order": "none"}, "notes_on_the_results": {"notes": ["The plasma frequency is 8.41 eV along c, 7.83 along b and 7.36 along a, with a root mean square of 7.88. On their own k-mesh, these sums have 0.27 states per eV and atom at the Fermi level.", "The resistivity times λ is 7.48 × 10⁻¹⁶ Ω m² along c, 8.23 along b and 9.61 along a, with a harmonic mean of 8.35.", "The remaining notes are on the crystal's structure and ground state.", "Another structure of this formula, one built by analogy in space group Pmmn, lies 80 meV per atom below the crystal."]}, "run_times": {"this_property": ["r²SCAN single point with band energies, 3 runs (4 atoms, 960 k-points): from 13 s (bands at 250 k-points) to 17 s (bands at 686 k-points) on 4 vCPUs (AMD EPYC), summing to 46 s.", "BoltzTraP2, band interpolation and Boltzmann transport, 2 runs (4 atoms, 3 bands): 9 s (250 irreducible k-points) and 10 s (686 irreducible k-points) on 4 vCPUs (AMD EPYC).", "Together these used 4.3 vCPU-minutes."]}}